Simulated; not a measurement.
{"formula": "Pd6Bi2Te", "space_group": "Immm", "property": "relaxed structure and formation energy", "method": {"name": "r²SCAN", "program": "dft", "known_error": "On compounds other than oxides and halides in our tests, it missed measured formation enthalpies by 0.06 eV per atom and volumes by 1.6% on average. Its competing phases and elements may have used any of our builds. Put on one zero, their energies agreed within 0.13 meV per atom in nine of ten, but about one magnetic run in fifty ended in another state."}, "notes": ["A learned potential took the relaxation's first steps, and DFT finished it. No distortion of lower symmetry was looked for, except any that an order of spins or orbitals brings, so the crystal may be unstable against one.", "The values with spin–orbit coupling rest on a further run, with no atom moved. All the others leave it out. In our tests on four compounds of Pb, formation energies lay 0.12 eV per atom below measured enthalpies on average without the coupling, and 0.03 below with it.", "The hull is built from a list of measured and predicted phases of these elements, in the same method. Most of those were relaxed by a learned potential and then loosely by DFT, which in a few left the potential's cell as it was.", "In our tests the cohesive energies of 22 transition metals missed by 0.4 eV per atom on average, and a compound carries its elements' errors in proportion.", "Without spin–orbit coupling, which lowers free atoms of Tl, Pb, Bi and Po, the cohesive energy is too high.", "The states at the Fermi level are averaged over about 0.1 eV.", "A label such as Pd1 counts that element's sites, in the structure's order.", "The formation energy is relative to fcc Pd (ferromagnetic in r²SCAN, unlike the real metal; the moments lower that metal by about 10 meV per Pd atom), rhombohedral Bi and trigonal Te.", "Our list of phases has no other structure of this formula, so none was compared."], "structure": {"cell": {"a": 3.44, "b": 7.75, "c": 13.239}, "sites": [["Pd", "4g", 0, 0.2212, 0], ["Pd", "8l", 0, 0.2065, 0.3342], ["Bi", "4i", 0, 0, 0.165], ["Te", "2c", 0.5, 0.5, 0]], "relaxed_in": "r²SCAN", "before_relaxation": {"source": "a calculated one from the Alexandria database", "space_group": "Immm", "cell": {"a": 3.358, "b": 7.796, "c": 13.661}, "sites": [["Pd", "4g", 0, 0.2139, 0], ["Pd", "8l", 0, 0.199, 0.3341], ["Bi", "4i", 0, 0, 0.1653], ["Te", "2c", 0.5, 0.5, 0]]}}, "values": {"formation_energy_eV_per_atom": -0.196, "energy_above_hull_meV_per_atom": 103, "cohesive_energy_eV_per_atom": 3.69, "band_gap_eV": 0.0, "states_at_fermi_level_per_eV_per_atom": 0.44, "unenhanced_sommerfeld_coefficient_mJ_per_K2_per_mol_of_atoms": 1.03, "density_g_per_cm3": 11.14, "volume_Å3_per_atom": 19.61, "magnetic_order": "none", "formation_energy_with_spin_orbit_eV_per_atom": -0.156, "band_gap_with_spin_orbit_eV": 0.0, "states_at_fermi_level_with_spin_orbit_per_eV_per_atom": 0.43, "dimensions_of_bonding": 3, "is_polar": false, "nearest_neighbours_Å": {"Pd–Te": 2.72, "Pd–Bi": 2.75}, "neighbours": {"Pd1": "2 Te at 2.76 Å, 2 Bi at 2.78 Å and 7 Pd (4 at 2.84, 1 at 3.43 and 2 at 3.44 Å)", "Pd2": "1 Te at 2.72 Å, 3 Bi (1 at 2.75 and 2 at 2.85 Å) and 7 Pd at 2.84 to 3.44 Å", "Bi": "8 Pd (2 at 2.75, 2 at 2.78 and 4 at 2.85 Å)", "Te": "8 Pd (4 at 2.72 and 4 at 2.76 Å)"}, "shortest_distances_of_other_pairs_Å": {"Bi–Bi": 3.44}, "lowest_mixture_of_other_formulas": [{"formula": "Pd5Bi2", "space_group": "C2/m", "share_of_atoms": 0.648, "formation_energy_eV_per_atom": -0.256, "structure_is_from": "the Materials Project"}, {"formula": "Pd3Te2", "space_group": "R32", "share_of_atoms": 0.278, "formation_energy_eV_per_atom": -0.398, "structure_is_from": "OQMD"}, {"formula": "PdBi", "space_group": "P6_3/mmc", "share_of_atoms": 0.074, "formation_energy_eV_per_atom": -0.298, "structure_is_from": "the Materials Project"}], "energy_above_that_mixture_meV_per_atom": 103}, "notes_on_the_results": {"notes": ["No lower state came from starting with parallel spins."]}, "run_times": {"relaxation_and_ground_state": ["The learned potential PET-MAD, first guess at the structure, which DFT may not use (9 atoms): 12 s on 4 vCPUs (AMD EPYC).", "r²SCAN single point, 5 runs (9 atoms): from 21 s (225 k-points, light settings) to 46 s (540 k-points) on 4 vCPUs (Intel Xeon), summing to 2.7 min.", "r²SCAN relaxation, 2 runs (9 atoms): 28 s (225 k-points, 6 steps) and 33 s (540 k-points, 5 steps) on 16 vCPUs (Intel Xeon).", "r²SCAN single point with band energies (9 atoms, 288 k-points, bands at 263 k-points): 15 s on 16 vCPUs (Intel Xeon).", "r²SCAN single point with density of states (9 atoms, 135 k-points, 1,080-point k-mesh for the density of states): 13 s on 16 vCPUs (Intel Xeon).", "r²SCAN+SOC single point with density of states (9 atoms, 135 k-points, 1,080-point k-mesh for the density of states): 47 s on 16 vCPUs (Intel Xeon).", "Together these used 48 vCPU-minutes."]}}